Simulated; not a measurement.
{"formula": "AgPO3", "space_group": "P2_1/c", "property": "point defect", "of": {"defect": "interstitial Cu"}, "method": {"name": "r²SCAN supercell at one k-point, searched from several starting structures in PBEsol, corrected for its size, and set against HSE06's band edges", "program": "VASP 6.6.1, with our DFT code for the band edges and the permittivity, and pydefect 0.10.1 for the correction"}, "notes": ["Charges from +3 to −1 were calculated, in a supercell of 80 atoms whose images lie 10.4 Å apart. There, at one mean-value k-point, away from Γ, VASP relaxed ten defect structures with PBEsol, and then, with r²SCAN, the best at each charge that the defect held. A relaxation stops, often at its first step in the second functional, once it is predicted to gain under 4 meV more in the first or 8 meV in the second, and that gain is counted. One that runs out of steps may have up to 50 meV left. The size correction (after Kumagai and Oba) uses a static permittivity of 7.1 to 10.5 by axis.", "Where Cu has a partly filled d or f shell, its levels are less sure, since r²SCAN misplaces such a shell.", "Only its likeliest places were calculated, so a lower one may have been missed. Only the nearest neighbours are listed, so longer bonds may be left out. HSE06 often makes so wide a gap too narrow, by a few tenths of an eV or, in the widest, by over 2 eV, so levels may lie further from one edge or both than is given, and one just inside the true gap may be missed. The edges' error also passes into the formation energies of charged states, and of those with a shallow or localised carrier.", "The remaining notes are on the crystal's structure and ground state.", "A crystal with this formula and space group has been made, but this one began from another, predicted structure, and needn't have the same arrangement of atoms.", "r²SCAN puts Cu's and Ag's filled d levels too high, so such a compound's gap is typically 0.8 to 1.5 eV too narrow, and can close."], "caution": "Some of these results are doubtful; see the notes after them.", "structure": {"cell": {"a": 5.825, "b": 4.278, "c": 11.272, "beta": 109.72}, "sites": [["Ag", "4e", 0.1685, 0.139, 0.4222], ["P", "4e", 0.3563, 0.6277, 0.6709], ["O", "4e", 0.1174, 0.4928, 0.6679], ["O", "4e", 0.4335, 0.6309, 0.2868], ["O", "4e", 0.3842, 0.7256, 0.0565]], "relaxed_in": "r²SCAN", "starting_structure": "a calculated one from the Alexandria database"}, "values": {"host_band_gap_eV": 3.82, "stable_charges": [1, 0], "further_charges_may_be_stable": true, "transition_levels": [{"charges": "+1/0", "above_valence_band_eV": null, "below_conduction_band_eV": null}], "formation_energy_with_fermi_level_at_valence_band_top_eV": {"+1": -0.28, "0": null, "-1": 6.5}, "formation_energy_with_fermi_level_in_mid_gap_eV": 1.63, "growth_for_these_energies": {"favours_the_defect": "most", "chemical_potentials_from_elements_at_0_K_eV": {"Cu": -0.96}, "in_equilibrium_with": ["elemental Ag", "solid Ag₂CuP₄O₁₂ from the Materials Project"]}, "unpaired_electrons": {"+1": 0, "0": 1}}, "ground_state": {"method": "r²SCAN", "program": "our DFT code", "energy_above_hull_meV_per_atom": 14, "magnetic_order": "none"}, "notes_on_the_results": {"notes": ["Aligned by the mean electrostatic potential, HSE06's valence-band top lies 0.89 eV below r²SCAN's, and its conduction-band bottom 0.42 eV above r²SCAN's, whose gap is 2.51 eV with the supercell's settings. Unless it is said below, a deep level stays put while those edges move, so its depth changes by that edge's shift.", "It isn't known whether the defect can turn negative.", "At a charge of +1, it has 2 O at 1.82 to 1.85 Å. At a charge of 0 the defect has the localised electron. 26% of its orbital is on one Cu, with 42% in all on two Ag and 8% on one O nearby. The Cu's 2 bonds to O, of 1.82 to 1.85 Å, lengthen by 0.07 Å. The angle between those two bonds closes from 174° to 157°. Of the atoms that hold it, two Ag close from 3.69 to 2.83 Å.", "At a charge of −1 it or the atoms near it can rearrange, but the best such structure that was found misses being stable by 0.11 eV where it comes nearest: it has 2 O at 1.95 to 2.21 Å, and 2 Ag atoms have moved 0.7 to 0.8 Å off their sites.", "From its element at 0 K, whatever else that would form, it costs 0.96 eV less.", "The following capture's numbers are only for information, and aren't settled, since the energy of one of its two charges isn't. At a charge of 0 the defect can capture a hole from the valence-band top, which frees 2.85 eV. The atoms then move, by 9.8 amu^½ Å in mass-weighted distance, and give 1.27 eV to phonons, so the emission peaks at 1.57 eV. Of that relaxation, 0.41 eV is the correction for the cell's size, mostly for the ions' polarisation beyond it. The motion and its forces are only those within the cell. By the forces that set off that motion, the phonons' mean energy is 47 meV, and so the Huang–Rhys factor is 27. That makes the band 0.57 eV wide at half its height in the cold, and 0.68 eV at 300 K. The two states' parabolas cross 0.49 eV up, which is the classical barrier to capture without light. Any error in HSE06's gap passes into these energies.", "At a charge of 0 the electron is loosely trapped. In our tests such ones came out up to 1.1 eV deeper than in HSE06, so that charge's energy and levels aren't settled.", "These numbers aren't settled, and are only for information. With the Fermi level at the valence-band top, the formation energy came out at 2.57 eV at a charge of 0. A localised carrier's energy is from an orbital of the distorted cell without it, and moves with its band edge from r²SCAN to HSE06. Counted from the valence-band top, the runs put the level (+1/0) at 2.85 eV.", "O₂ is taken as no richer than at 1000 K and 1 bar, and all else is at 0 K. With the Fermi level less than 0.28 eV above the valence-band top its energy is below zero, so it would form until it had pushed the Fermi level back.", "The remaining notes are on the crystal's structure and ground state.", "The crystal's relaxation moved far from the starting structure.", "The crystal lies 14 meV per atom above another structure of this formula, a measured one (COD 2229539) in space group P2_1/c too but with its atoms arranged differently."], "on_the_method": {"known_error": "This sort of defect wasn't checked systematically, but donors' levels deeper than 0.1 eV were 0.4 eV from measured ones on average, and anion vacancies' 0.6 eV; formation energies were 0.5 eV off for Schottky and Frenkel pairs, nearly all in halides, and a like calculation of neutral oxygen vacancies was 0.8 eV off."}}, "run_times": {"this_property": ["Our DFT code, r²SCAN single point (20 atoms, 36 k-points): 13 s on 4 vCPUs (Intel Xeon).", "Our DFT code, r²SCAN single point (20 atoms, 150 k-points): 10 s on 16 vCPUs (Intel Xeon).", "Our DFT code, HSE06 single point (20 atoms, 40 k-points): 70 s on 16 vCPUs (Intel Xeon).", "Our DFT code, r²SCAN single point with band energies (20 atoms, 80 k-points, bands at 4 k-points): 25 s on 4 vCPUs (Intel Xeon).", "Our DFT code, r²SCAN DFPT Γ-point phonons, permittivity and Born charges with their ground state (20 atoms, 60 k-points, further k-points of its own for the field's response): 87 s on 16 vCPUs (Intel Xeon).", "pydefect, finite-size charge corrections, 19 runs: 1 to 3 s each on 4 vCPUs (AMD EPYC), summing to 34 s.", "Its runs, timed or not, include those on the perfect crystal, and any on an element, but not those behind its hull of competing phases."]}}